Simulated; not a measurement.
{"formula": "Ag2SO4", "space_group": "Fddd", "property": "infrared spectrum", "method": {"name": "r²SCAN, from the harmonic vibrations at Γ and the Born charges", "program": "dft", "known_error": "In our tests of r²SCAN on 200 measured infrared and Raman lines of 41 crystals, half of the frequencies were within 1.6% and nine in ten within 7%, soft ones worst, but no intensity was compared with a measurement."}, "notes": ["By symmetry, the optical modes are 4Ag + 6B1g + 5B2g + 6B3g, seen in Raman spectra alone; 5B1u + 4B2u + 5B3u, seen in infrared spectra alone; and 4Au, seen in neither.", "The lines are at their harmonic, transverse frequencies. Stability away from Γ wasn't calculated. Intensities are areas, averaged over directions and for a mole of the formula as it's written. A relative one has the largest as 100, and is null where symmetry forbids the line. Brackets give the direction of the field that is absorbed. Only the main shares of the kinetic energy are given. A line with no motion named may still stretch bonds.", "The remaining notes are on the crystal's structure and ground state.", "r²SCAN puts Cu's and Ag's filled d levels too high, so such a compound's gap is typically 0.8 to 1.5 eV too narrow, and can close."], "caution": "Some of these results are doubtful; see the notes after them.", "values": {"infrared_active_lines": 14, "strongest_line_cm-1": 1039, "its_intensity_km_per_mol": 1081, "total_intensity_km_per_mol": 3695, "highest_polar_longitudinal_frequency_cm-1": 1122, "lines": [{"frequency_cm-1": 29, "symmetry": "B3u (∥ a)", "relative_intensity": 1, "raman_active": false, "kinetic_energy": "Ag 66%, O 29%"}, {"frequency_cm-1": 33, "symmetry": "B3g", "relative_intensity": null, "raman_active": true, "kinetic_energy": "Ag 94%"}, {"frequency_cm-1": 40, "symmetry": "B1g", "relative_intensity": null, "raman_active": true, "kinetic_energy": "O 77%, Ag 22%", "motion": "turns SO₄ groups"}, {"frequency_cm-1": 49, "symmetry": "B2g", "relative_intensity": null, "raman_active": true, "kinetic_energy": "Ag 89%"}, {"frequency_cm-1": 54, "symmetry": "B1g", "relative_intensity": null, "raman_active": true, "kinetic_energy": "Ag 58%, O 34%"}, {"frequency_cm-1": 66, "symmetry": "Au", "relative_intensity": null, "raman_active": false, "kinetic_energy": "Ag 100%"}, {"frequency_cm-1": 67, "symmetry": "Ag", "relative_intensity": null, "raman_active": true, "kinetic_energy": "Ag 100%"}, {"frequency_cm-1": 70, "symmetry": "B3g", "relative_intensity": null, "raman_active": true, "kinetic_energy": "Ag 74%, O 19%"}, {"frequency_cm-1": 83, "symmetry": "B1u (∥ c)", "relative_intensity": 0, "raman_active": false, "kinetic_energy": "O 96%", "motion": "turns SO₄ groups"}, {"frequency_cm-1": 92, "symmetry": "B2u (∥ b)", "relative_intensity": 9, "raman_active": false, "kinetic_energy": "O 58%, Ag 26%, S 16%", "motion": "shifts SO₄ groups"}, {"frequency_cm-1": 94, "symmetry": "B1u (∥ c)", "relative_intensity": 0, "raman_active": false, "kinetic_energy": "Ag 99%"}, {"frequency_cm-1": 103, "symmetry": "B1g", "relative_intensity": null, "raman_active": true, "kinetic_energy": "Ag 96%"}, {"frequency_cm-1": 107, "symmetry": "B2g", "relative_intensity": null, "raman_active": true, "kinetic_energy": "O 90%", "motion": "turns SO₄ groups"}, {"frequency_cm-1": 110, "symmetry": "B3u (∥ a)", "relative_intensity": 9, "raman_active": false, "kinetic_energy": "Ag 44%, O 41%"}, {"frequency_cm-1": 156, "symmetry": "B3g", "relative_intensity": null, "raman_active": true, "kinetic_energy": "O 56%, S 24%, Ag 19%", "motion": "shifts SO₄ groups"}, {"frequency_cm-1": 167, "symmetry": "B2g", "relative_intensity": null, "raman_active": true, "kinetic_energy": "O 72%, S 19%", "motion": "shifts SO₄ groups"}, {"frequency_cm-1": 198, "symmetry": "B3u (∥ a)", "relative_intensity": 0, "raman_active": false, "kinetic_energy": "O 79%, Ag 20%", "motion": "turns SO₄ groups"}, {"frequency_cm-1": 201, "symmetry": "B1u (∥ c)", "relative_intensity": 12, "raman_active": false, "kinetic_energy": "O 49%, Ag 29%, S 23%", "motion": "shifts SO₄ groups"}, {"frequency_cm-1": 203, "symmetry": "B2u (∥ b)", "relative_intensity": 5, "raman_active": false, "kinetic_energy": "O 91%", "motion": "turns SO₄ groups"}, {"frequency_cm-1": 221, "symmetry": "B1g", "relative_intensity": null, "raman_active": true, "kinetic_energy": "O 50%, S 26%, Ag 23%", "motion": "shifts SO₄ groups"}, {"frequency_cm-1": 222, "symmetry": "B3g", "relative_intensity": null, "raman_active": true, "kinetic_energy": "O 88%", "motion": "turns SO₄ groups"}, {"frequency_cm-1": 405, "symmetry": "Ag", "relative_intensity": null, "raman_active": true, "kinetic_energy": "O 100%", "motion": "bends SO₄ groups"}, {"frequency_cm-1": 410, "symmetry": "Au", "relative_intensity": null, "raman_active": false, "kinetic_energy": "O 100%", "motion": "bends SO₄ groups"}, {"frequency_cm-1": 456, "symmetry": "Ag", "relative_intensity": null, "raman_active": true, "kinetic_energy": "O 100%", "motion": "bends SO₄ groups"}, {"frequency_cm-1": 497, "symmetry": "Au", "relative_intensity": null, "raman_active": false, "kinetic_energy": "O 100%", "motion": "bends SO₄ groups"}, {"frequency_cm-1": 571, "symmetry": "B3u (∥ a)", "relative_intensity": 6, "raman_active": false, "kinetic_energy": "O 75%, S 24%", "motion": "bends SO₄ groups"}, {"frequency_cm-1": 572, "symmetry": "B3g", "relative_intensity": null, "raman_active": true, "kinetic_energy": "O 74%, S 26%", "motion": "bends SO₄ groups"}, {"frequency_cm-1": 593, "symmetry": "B2u (∥ b)", "relative_intensity": 12, "raman_active": false, "kinetic_energy": "O 75%, S 25%", "motion": "bends SO₄ groups"}, {"frequency_cm-1": 595, "symmetry": "B1u (∥ c)", "relative_intensity": 9, "raman_active": false, "kinetic_energy": "O 79%, S 21%", "motion": "bends SO₄ groups"}, {"frequency_cm-1": 604, "symmetry": "B2g", "relative_intensity": null, "raman_active": true, "kinetic_energy": "O 76%, S 24%", "motion": "bends SO₄ groups"}, {"frequency_cm-1": 606, "symmetry": "B1g", "relative_intensity": null, "raman_active": true, "kinetic_energy": "O 81%, S 19%", "motion": "bends SO₄ groups"}, {"frequency_cm-1": 952, "symmetry": "Au", "relative_intensity": null, "raman_active": false, "kinetic_energy": "O 100%", "motion": "stretches S–O symmetrically"}, {"frequency_cm-1": 962, "symmetry": "Ag", "relative_intensity": null, "raman_active": true, "kinetic_energy": "O 100%", "motion": "stretches S–O symmetrically"}, {"frequency_cm-1": 1033, "symmetry": "B3g", "relative_intensity": null, "raman_active": true, "kinetic_energy": "O 57%, S 43%", "motion": "stretches S–O antisymmetrically"}, {"frequency_cm-1": 1039, "symmetry": "B2u (∥ b)", "relative_intensity": 100, "raman_active": false, "kinetic_energy": "O 55%, S 45%", "motion": "stretches S–O antisymmetrically"}, {"frequency_cm-1": 1045, "symmetry": "B1u (∥ c)", "relative_intensity": 90, "raman_active": false, "kinetic_energy": "O 55%, S 45%", "motion": "stretches S–O antisymmetrically"}, {"frequency_cm-1": 1046, "symmetry": "B3u (∥ a)", "relative_intensity": 87, "raman_active": false, "kinetic_energy": "O 55%, S 45%", "motion": "stretches S–O antisymmetrically"}, {"frequency_cm-1": 1074, "symmetry": "B2g", "relative_intensity": null, "raman_active": true, "kinetic_energy": "O 56%, S 44%", "motion": "stretches S–O antisymmetrically"}, {"frequency_cm-1": 1082, "symmetry": "B1g", "relative_intensity": null, "raman_active": true, "kinetic_energy": "O 55%, S 45%", "motion": "stretches S–O antisymmetrically"}]}, "structure": {"origin_choice": 2, "cell": {"a": 5.573, "b": 10.963, "c": 12.541}, "sites": [["Ag", "16f", 0.125, 0.4263, 0.125], ["S", "8a", 0.125, 0.125, 0.125], ["O", "32h", 0.0267, 0.2955, 0.4436]], "relaxed_in": "r²SCAN", "starting_structure": "a measured one from the Crystallography Open Database"}, "ground_state": {"method": "r²SCAN", "program": "dft", "energy_above_hull_meV_per_atom": 0, "magnetic_order": "none"}, "notes_on_the_results": {"notes": ["The second strongest line, at 1045 cm⁻¹, is 90% as strong as the strongest, so a small error could make them change places.", "The Born charges, as means over directions and each element's atoms, are 1.40 for Ag, 3.72 for S and −1.63 for O.", "The remaining notes are on the crystal's structure and ground state.", "Its cell's b ends 7% longer than in the measured structure from which it began, which is beyond the usual error."]}, "run_times": {"this_property": ["r²SCAN DFPT Γ-point phonons, permittivity and Born charges with their ground state (14 atoms, 96 k-points, further k-points of its own for the field's response): 38 s on 16 vCPUs (AMD EPYC)."]}}